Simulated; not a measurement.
{"formula": "V2AuGa", "space_group": "P4/nmm", "property": "orbital make-up of the electronic states", "method": {"name": "r²SCAN, with Löwdin's projections of the states", "program": "our DFT code", "known_error": "In our tests on 61 crystals, our DFT code and VASP agreed within 0.05 eV on a centre and 1 point on a share nine times in ten, but another choice of orbitals often changes a share by 10 to 60% of itself, and typically moves a centre by 0.1 eV, or by 0.3 for an early metal's d and 0.7 for a metal's p."}, "notes": ["Our DFT code projects the states on free atoms' orbitals, made orthogonal by Löwdin's method, and our own script averages over energy, so counts and shares are approximate.", "A shell's centre is the mean energy of the middle 80% of its filled states, over all its element's atoms, and its marks are the means around their 10% and 90% points. Its count includes its share of the bonds, so a formally empty shell has one too.", "Energies are from the Fermi level, and states are counted down to −12 eV, or −17 for V 3d, Ga 4s and Ga 4p. A shell may have gaps between its marks, so its centre is a mean and needn't be a level. Weight in a distant band can pull a mark far out, and the centre too.", "Densities of states are of both spins, and are converged to about 5%, except beside narrow peaks and in dips. Those at the Fermi level are averaged over about 0.1 eV, so beside a steep edge they take in its tail.", "The rest of the states lies in shells that aren't named, such as most elements' outer s, or in no orbital, as between the atoms. Most metals' empty p shells aren't projected on, so their neighbours' counts and shares take in part of that weight.", "These states are calculated without spin–orbit coupling, which would split Au 5d.", "The remaining notes are on the crystal's structure and ground state.", "r²SCAN can give a metal moments that are too large, or that the real one lacks, and can choose the wrong order.", "r²SCAN's large moments on V made several metals' volumes over 5% too large in our tests."], "caution": "The crystal's structure or ground state is in some doubt; see the notes after the results.", "structure": {"origin_choice": 2, "cell": {"a": 3.306, "c": 11.2}, "sites": [["V", "2c", 0.25, 0.25, 0.0621], ["V", "2c", 0.25, 0.25, 0.3012], ["Au", "2c", 0.25, 0.25, 0.5729], ["Ga", "2c", 0.25, 0.25, 0.8237]], "relaxed_in": "r²SCAN", "starting_structure": "a calculated one from the Alexandria database"}, "values": {"filled_shells": {"V 3d": {"electrons_per_atom": 3.9, "centre_eV": -1.4, "lower_mark_eV": -4.2, "upper_mark_eV": -0.3}, "Au 5d": {"electrons_per_atom": 9.6, "centre_eV": -5.1, "lower_mark_eV": -6.7, "upper_mark_eV": -3.3}, "Ga 4s": {"electrons_per_atom": 1.2, "centre_eV": -7.04, "lower_mark_eV": -9.0, "upper_mark_eV": -3.5}, "Ga 4p": {"electrons_per_atom": 2.5, "centre_eV": -3.09, "lower_mark_eV": -6.6, "upper_mark_eV": -1.0}}, "states_at_the_fermi_level_per_eV_per_atom": 0.76, "mean_states_per_eV_per_atom_in_ranges_from_the_fermi_level": {"−1.5 to 0 eV": 1.01, "−0.3 to 0 eV": 0.84, "0 to 0.3 eV": 0.51, "0 to 1.5 eV": 0.64}, "shares_at_the_fermi_level_percent": {"V 3d": 87, "Ga 4p": 4, "Au 5d": 3, "Ga 4s": 1, "the rest": 6}, "states_at_the_fermi_level_per_eV_per_atom_of_its_element": {"V 3d": 1.32, "Au 5d": 0.081, "Ga 4s": 0.031, "Ga 4p": 0.11}}, "ground_state": {"method": "r²SCAN", "program": "our DFT code", "energy_above_hull_meV_per_atom": 54, "magnetic_order": "antiferromagnetic"}, "notes_on_the_results": {"notes": ["Within 1.5 eV of the Fermi level the density of states, per eV and atom and averaged over about 0.1 eV, is highest (1.76) at −1.05 eV. It stays above half of that from −1.28 to −0.63 eV. Within 1.5 eV of the Fermi level it is lowest (0.26) at +0.40 eV.", "The remaining notes are on the crystal's structure and ground state.", "The crystal's relaxation moved far from the starting structure."]}, "run_times": {"this_property": ["Our DFT code, r²SCAN single point with density of states (8 atoms, 484 k-points, 2,400-point k-mesh for the density of states, spin-polarised): 75 s on 16 vCPUs (Intel Xeon)."]}}